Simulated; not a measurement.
{"formula": "C2H8Fe2N8O7S4", "space_group": "P-1", "property": "electric field gradients and quadrupole couplings", "method": {"name": "r²SCAN+rVV10", "program": "dft", "known_error": "In our tests on 74 crystals, none a known magnet or with a U, 83 quadrupole couplings lay typically 10% from the measured ones, but small ones can be far off, and in four salts with nearly degenerate d orbitals Fe's Mössbauer splittings were mostly 1.6 to 3 times too large."}, "notes": ["The gradients are for atoms at rest. Vzz is the tensor's principal value of largest size. A coupling is the size of eQVzz/h, for the isotope's tabulated quadrupole moment Q (Stone, IAEA, INDC(NDS)-0833, 2021). A site's number counts its element's sites in the structure's order.", "The gradients are those of the magnetic state, whose order, uneven filling of the orbitals or slight distortion can give a site a gradient or an asymmetry that the structure's symmetry forbids. Where it makes a site's atoms differ, the largest is given. An NQR line leaves out the hyperfine field of that order, which would split it.", "Our tests had no ²H, and no ¹⁴N in a molecule. Where water or a CH₃, NH₃ or NH₄ group turns, a measured coupling is an average, and can be far smaller.", "The remaining notes are on the crystal's structure and ground state.", "Without a U, the gap in r²SCAN+rVV10 of a compound with moments on an open d shell can be several times too narrow.", "r²SCAN+rVV10 can choose the wrong magnetic order, or give one to a crystal that really has none."], "caution": "Some of these results are doubtful; see the notes after them.", "values": {"sites": {"Fe1": {"Vzz_1e21_V_per_m2": -6.67, "asymmetry": 0.87}, "Fe2": {"Vzz_1e21_V_per_m2": -5.66, "asymmetry": 0.87}, "C1": {"Vzz_1e21_V_per_m2": 2.95, "asymmetry": 0.2}, "C2": {"Vzz_1e21_V_per_m2": 3.16, "asymmetry": 0.05}, "O1": {"Vzz_1e21_V_per_m2": 12.8, "asymmetry": 0.28, "isotope": "17O", "quadrupole_coupling_size_MHz": 7.9, "highest_NQR_line_MHz": 2.34}, "O2": {"Vzz_1e21_V_per_m2": 8.37, "asymmetry": 0.21, "isotope": "17O", "quadrupole_coupling_size_MHz": 5.18, "highest_NQR_line_MHz": 1.54}, "O3": {"Vzz_1e21_V_per_m2": 8.88, "asymmetry": 0.19, "isotope": "17O", "quadrupole_coupling_size_MHz": 5.5, "highest_NQR_line_MHz": 1.64}, "O4": {"Vzz_1e21_V_per_m2": 12.8, "asymmetry": 0.21, "isotope": "17O", "quadrupole_coupling_size_MHz": 7.9, "highest_NQR_line_MHz": 2.35}, "O5": {"Vzz_1e21_V_per_m2": 12.2, "asymmetry": 0.32, "isotope": "17O", "quadrupole_coupling_size_MHz": 7.56, "highest_NQR_line_MHz": 2.22}, "O6": {"Vzz_1e21_V_per_m2": 7.97, "asymmetry": 0.24, "isotope": "17O", "quadrupole_coupling_size_MHz": 4.93, "highest_NQR_line_MHz": 1.46}, "O7": {"Vzz_1e21_V_per_m2": 7.84, "asymmetry": 0.19, "isotope": "17O", "quadrupole_coupling_size_MHz": 4.85, "highest_NQR_line_MHz": 1.45}, "N1": {"Vzz_1e21_V_per_m2": -1.62, "asymmetry": 0.73, "Vzz_axis": "at 13° to its shortest bond (to O)", "isotope": "14N", "quadrupole_coupling_size_MHz": 0.803, "highest_NQR_line_MHz": 0.749}, "N2": {"Vzz_1e21_V_per_m2": -2.4, "asymmetry": 0.56, "Vzz_axis": "towards a neighbouring O", "isotope": "14N", "quadrupole_coupling_size_MHz": 1.18, "highest_NQR_line_MHz": 1.05}, "N3": {"Vzz_1e21_V_per_m2": -7.52, "asymmetry": 0.32, "Vzz_axis": "at 89° to the line to its nearest atom, an H", "isotope": "14N", "quadrupole_coupling_size_MHz": 3.72, "highest_NQR_line_MHz": 3.08}, "N4": {"Vzz_1e21_V_per_m2": -5.9, "asymmetry": 0.53, "Vzz_axis": "at 89° to the line to its nearest atom, an H", "isotope": "14N", "quadrupole_coupling_size_MHz": 2.92, "highest_NQR_line_MHz": 2.58}, "N5": {"Vzz_1e21_V_per_m2": -2.69, "asymmetry": 0.4, "Vzz_axis": "towards a neighbouring O", "isotope": "14N", "quadrupole_coupling_size_MHz": 1.33, "highest_NQR_line_MHz": 1.13}, "N6": {"Vzz_1e21_V_per_m2": -7.35, "asymmetry": 0.37, "Vzz_axis": "at 87° to the line to its nearest atom, an H", "isotope": "14N", "quadrupole_coupling_size_MHz": 3.63, "highest_NQR_line_MHz": 3.06}, "N7": {"Vzz_1e21_V_per_m2": -2.22, "asymmetry": 0.38, "Vzz_axis": "towards a neighbouring O", "isotope": "14N", "quadrupole_coupling_size_MHz": 1.1, "highest_NQR_line_MHz": 0.929}, "N8": {"Vzz_1e21_V_per_m2": -7.01, "asymmetry": 0.36, "Vzz_axis": "at 86° to the line to its nearest atom, an H", "isotope": "14N", "quadrupole_coupling_size_MHz": 3.47, "highest_NQR_line_MHz": 2.91}, "H1": {"Vzz_1e21_V_per_m2": 3.68, "asymmetry": 0.17, "isotope": "2H", "quadrupole_coupling_size_MHz": 0.254, "highest_NQR_line_MHz": 0.201}, "H2": {"Vzz_1e21_V_per_m2": 3.33, "asymmetry": 0.2, "isotope": "2H", "quadrupole_coupling_size_MHz": 0.23, "highest_NQR_line_MHz": 0.184}, "H3": {"Vzz_1e21_V_per_m2": 3.14, "asymmetry": 0.18, "isotope": "2H", "quadrupole_coupling_size_MHz": 0.217, "highest_NQR_line_MHz": 0.173}, "H4": {"Vzz_1e21_V_per_m2": 3.41, "asymmetry": 0.18, "isotope": "2H", "quadrupole_coupling_size_MHz": 0.236, "highest_NQR_line_MHz": 0.187}, "H5": {"Vzz_1e21_V_per_m2": 3.26, "asymmetry": 0.18, "isotope": "2H", "quadrupole_coupling_size_MHz": 0.226, "highest_NQR_line_MHz": 0.179}, "H6": {"Vzz_1e21_V_per_m2": 3.36, "asymmetry": 0.18, "isotope": "2H", "quadrupole_coupling_size_MHz": 0.232, "highest_NQR_line_MHz": 0.185}, "H7": {"Vzz_1e21_V_per_m2": 3.04, "asymmetry": 0.18, "isotope": "2H", "quadrupole_coupling_size_MHz": 0.21, "highest_NQR_line_MHz": 0.167}, "H8": {"Vzz_1e21_V_per_m2": 3.32, "asymmetry": 0.18, "isotope": "2H", "quadrupole_coupling_size_MHz": 0.229, "highest_NQR_line_MHz": 0.182}, "S1": {"Vzz_1e21_V_per_m2": 16.5, "asymmetry": 0.45, "isotope": "33S", "quadrupole_coupling_size_MHz": 27.7, "highest_NQR_line_MHz": 14.3}, "S2": {"Vzz_1e21_V_per_m2": -0.88, "asymmetry": 0.79, "isotope": "33S", "quadrupole_coupling_size_MHz": 1.48, "highest_NQR_line_MHz": 0.814}, "S3": {"Vzz_1e21_V_per_m2": 21.2, "asymmetry": 0.78, "isotope": "33S", "quadrupole_coupling_size_MHz": 35.6, "highest_NQR_line_MHz": 19.5}, "S4": {"Vzz_1e21_V_per_m2": 20.5, "asymmetry": 0.19, "isotope": "33S", "quadrupole_coupling_size_MHz": 34.4, "highest_NQR_line_MHz": 17.3}}}, "structure": {"cell": {"a": 6.226, "b": 10.239, "c": 12.039, "alpha": 87.33, "beta": 87.84, "gamma": 88.35}, "sites": [["Fe", "2i", 0.0998, 0.0052, 0.3969], ["Fe", "2i", 0.2407, 0.233, 0.98], ["C", "2i", 0.2797, 0.3514, 0.7239], ["C", "2i", 0.4132, 0.3758, 0.175], ["O", "2i", 0.0923, 0.6542, 0.6546], ["O", "2i", 0.0828, 0.9108, 0.8041], ["O", "2i", 0.1622, 0.8767, 0.046], ["O", "2i", 0.1916, 0.6021, 0.4634], ["O", "2i", 0.3806, 0.7707, 0.5545], ["O", "2i", 0.4602, 0.0581, 0.1268], ["O", "2i", 0.4578, 0.0417, 0.6372], ["N", "2i", 0.0073, 0.8149, 0.0453], ["N", "2i", 0.0277, 0.9482, 0.717], ["N", "2i", 0.0682, 0.3629, 0.7385], ["N", "2i", 0.3484, 0.3315, 0.2748], ["N", "2i", 0.3618, 0.9743, 0.3851], ["N", "2i", 0.3704, 0.3988, 0.6297], ["N", "2i", 0.3839, 0.1301, 0.0613], ["N", "2i", 0.3797, 0.6173, 0.8526], ["H", "2i", -0.0033, 0.3294, 0.8102], ["H", "2i", 0.0245, 0.6021, 0.3244], ["H", "2i", 0.1882, 0.3297, 0.2947], ["H", "2i", 0.2795, 0.4412, 0.5691], ["H", "2i", 0.2662, 0.6371, 0.795], ["H", "2i", 0.3354, 0.5734, 0.9269], ["H", "2i", 0.4543, 0.2978, 0.3331], ["H", "2i", 0.4703, 0.6151, 0.3875], ["S", "2i", 0.0636, 0.1648, 0.5163], ["S", "2i", 0.1797, 0.7035, 0.5465], ["S", "2i", 0.2173, 0.4213, 0.0786], ["S", "2i", 0.4456, 0.2775, 0.8217]], "relaxed_in": "r²SCAN+rVV10", "starting_structure": "a measured one from the Crystallography Open Database"}, "ground_state": {"method": "r²SCAN+rVV10", "program": "dft", "energy_above_hull_meV_per_atom": 337, "magnetic_order": "antiferromagnetic"}, "notes_on_the_results": {"notes": ["By Löwdin's projections, N3's p orbital along the axis of Vzz holds 1.64 electrons, and the two across it 1.29 each on average; N6's p orbital along the axis of Vzz holds 1.64 electrons, and the two across it 1.29 each on average; N8's p orbital along the axis of Vzz holds 1.62 electrons, and the two across it 1.29 each on average. These counts move charge from anions to cations, so they compare only between sites with like neighbours, and to about 0.03 electron. In our tests such counts followed large changes of a gradient, but not always those of about 10%.", "Where the asymmetry is near 1, Vzz's sign and axis say little."]}, "run_times": {"this_property": ["r²SCAN+rVV10 single point with electric field gradients (62 atoms, 60 k-points, spin-polarised): 5.6 min on 16 vCPUs (Intel Xeon).", "r²SCAN+rVV10 single point (62 atoms, 60 k-points, spin-polarised): 7.1 min on 16 vCPUs (Intel Xeon).", "Together these used 3.4 vCPU-hours."]}}